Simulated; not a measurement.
{"formula": "CsCuBrCl", "space_group": "Cmcm", "property": "refractive index and optical absorption", "method": {"name": "r²SCAN+rVV10 by independent particles, moved to HSE06's gap, without excitons, local fields, phonons or spin–orbit coupling", "program": "dft", "known_error": "In our tests on 54 crystals with direct gaps over 1.2 eV, it missed the refractive index measured below the gap by 3% on average, while Abbe numbers were about a quarter too high, and absorption near the edge was often only half the measured."}, "notes": ["The onsets share the error of HSE06's gap. In our tests on 80 compounds of Cu or Ag, HSE06 missed the measured gap by 0.35 eV on average, and was usually too narrow.", "The remaining notes are on the crystal's structure and ground state.", "r²SCAN binds monovalent Cu in halides too weakly against divalent Cu and the metal, by 0.3 to 0.5 eV for each Cu atom in our tests against measurement. So it makes the real CuCl, CuBr and CuI unstable, and halides with less Cu too stable.", "r²SCAN+rVV10 puts Cu's and Ag's filled d levels too high, so such a compound's gap is typically 1 to 2 eV too narrow, and can close."], "structure": {"cell": {"a": 4.221, "b": 15.273, "c": 7.292}, "sites": [["Cs", "4c", 0, 0.3708, 0.25], ["Cu", "4c", 0, 0.0973, 0.25], ["Br", "4c", 0, 0.6785, 0.25], ["Cl", "4a", 0, 0, 0]], "relaxed_in": "r²SCAN+rVV10", "starting_structure": "a calculated one, made by putting other elements into a structure from the Materials Project or the Crystallography Open Database and relaxing it with the learned potential PET-OMat"}, "values": {"refractive_index_at_long_wavelengths": 1.83, "electronic_permittivity": 3.33, "refractive_index_at_589_nm": 1.87, "refractive_index_at_589_nm_by_polarisation": {"along a": 1.91, "along b": 1.86, "along c": 1.84}, "birefringence_at_long_wavelengths": 0.052, "birefringence_at_589_nm": 0.064, "abbe_number": 24, "onset_of_direct_absorption_at_1_per_μm_eV": 3.45, "onset_above_band_gap_eV": 0.09, "onset_of_direct_absorption_at_10_per_μm_eV": 4.72, "direct_absorption_at_589_nm_per_μm": 0, "efficiency_of_an_ideal_solar_cell_0.5_μm_thick_by_direct_absorption_percent": 1.5}, "ground_state": {"method": "r²SCAN+rVV10", "program": "dft", "energy_above_hull_meV_per_atom": 20, "magnetic_order": "none"}, "notes_on_the_results": {"notes": ["Every transition is moved up by 1.36 eV, which makes the least direct gap 3.37 eV, as in HSE06. That is also its band gap.", "The transition across r²SCAN+rVV10's least direct gap, at Γ, is weak: its Kane energy 2|p|²/m is 0.37 eV, as a mean over polarisations (0.00 along a, 0.00 along b and 1.1 along c). The first transition at that point whose mean Kane energy is 1 eV or more lies 1.97 eV higher.", "Some polarisation reaches 1 per μm at 3.40 eV, and at 3.53 eV all of them do, a spread of 0.13 eV. By axis, it is first reached at 3.45 eV along a, 3.53 eV along b and 3.40 eV along c.", "Up to 10 eV, the mean ε₂, smoothed by 0.1 eV, has a peak of 1.5 at 5.5 eV."]}, "run_times": {"this_property": ["HSE06 single point (8 atoms, 48 k-points): 17 s on 16 vCPUs (Intel Xeon).", "r²SCAN+rVV10 single point with independent-particle optics (8 atoms, 80 k-points, 84 bands, k·p interpolation between the k-points): 63 s on 4 vCPUs (Intel Xeon).", "r²SCAN+rVV10 single point with independent-particle optics (8 atoms, 80 k-points, 1 k-point for the optics, 16 empty bands): 46 s on 4 vCPUs (Intel Xeon).", "Together these used 12 vCPU-minutes."]}}